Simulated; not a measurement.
{"formula": "NaGdCl4", "space_group": "P-1", "property": "dielectric response", "method": {"name": "r²SCAN+rVV10 finite displacements for the vibrations and the Born charges, by forces and Berry phases, and HSE06 perturbation theory for the electronic permittivity, at 0 K, in its magnetic order", "program": "dft", "known_error": "In our tests of this method on magnetic insulators in which HSE06 gave a value, most of them with a U, the electronic permittivity was typically 5% from the measured one (12 crystals, whose mean errors reached 10%), and the static one typically 7% (15, many measured at room temperature, whose mean errors reached 21%)."}, "notes": ["Perturbation theory here doesn't take r²SCAN with spin, so the electronic permittivity is HSE06's, on the same structure.", "The indices and the reflectance, at normal incidence, hold well below the gap and above the vibrations, and the polarisability is by Clausius and Mossotti's relation. A single permittivity is a mean over directions, and the single index and the reflectance follow from the mean electronic permittivity. The principal indices are listed lowest first, and the birefringence is their spread.", "Tensors have x along a and y in the plane of a and b, and a Born tensor is that of the atom at its site's listed position, with a row for each direction of the field. An element's sites are numbered in the structure's order.", "The listed frequencies are harmonic, at Γ and transverse, with each degenerate set given once. Stability away from Γ wasn't calculated.", "The remaining notes are on the crystal's structure and ground state.", "The gap of a halide in r²SCAN+rVV10 is typically 25 to 35% too narrow, by our tests.", "r²SCAN+rVV10 can choose the wrong magnetic order, or give one to a crystal that really has none."], "caution": "The crystal's structure or ground state is in some doubt; see the notes after the results.", "structure": {"cell": {"a": 6.517, "b": 6.684, "c": 6.936, "alpha": 89.78, "beta": 88.49, "gamma": 80.25}, "sites": [["Na", "2i", 0.2234, 0.1899, 0.0434], ["Gd", "2i", 0.2114, 0.7014, 0.443], ["Cl", "2i", 0.0589, 0.497, 0.7504], ["Cl", "2i", 0.0861, -0.0042, 0.7177], ["Cl", "2i", 0.3987, 0.7833, 0.1233], ["Cl", "2i", 0.4221, 0.3032, 0.3836]], "relaxed_in": "r²SCAN+rVV10", "starting_structure": "a calculated one from the Materials Project"}, "values": {"static_permittivity": 7.36, "electronic_permittivity": 2.97, "ionic_permittivity": 4.39, "refractive_index": 1.72, "principal_refractive_indices": [1.694, 1.721, 1.752], "birefringence": 0.058, "reflectance_below_the_gap": 0.07, "electronic_polarisability_Å3_per_formula_unit": 14.1, "static_permittivity_tensor": [[7.71, -0.51, -0.08], [-0.51, 7.41, -0.45], [-0.08, -0.45, 6.96]], "electronic_permittivity_tensor": [[3.0, -0.08, -0.04], [-0.08, 2.98, -0.03], [-0.04, -0.03, 2.92]], "born_charges_e": [{"site": "Na", "mean": 1.23, "tensor": [[1.14, 0.04, 0.05], [0.02, 1.15, 0.04], [-0.05, -0.04, 1.41]]}, {"site": "Gd", "mean": 3.55, "tensor": [[3.8, -0.28, -0.22], [-0.26, 3.63, -0.17], [-0.16, -0.11, 3.22]]}, {"site": "Cl1", "mean": -1.2, "tensor": [[-1.28, -0.4, 0.05], [-0.41, -1.11, 0.16], [0.04, 0.14, -1.23]]}, {"site": "Cl2", "mean": -1.19, "tensor": [[-0.91, 0.38, 0], [0.42, -1.57, -0.25], [-0.02, -0.22, -1.1]]}, {"site": "Cl3", "mean": -1.18, "tensor": [[-1.13, -0.1, 0.51], [-0.09, -0.87, 0.29], [0.55, 0.31, -1.55]]}, {"site": "Cl4", "mean": -1.21, "tensor": [[-1.63, 0.36, -0.38], [0.31, -1.23, -0.08], [-0.36, -0.08, -0.76]]}], "infrared_active_frequencies_cm-1": [75, 80, 95, 115, 130, 143, 149, 151, 167, 173, 182, 209, 229, 244, 275], "permittivity_that_each_adds": [0.24, 0.12, 0.23, 0.62, 0.25, 0.84, 0.58, 0.1, 0.13, 0.16, 0.29, 0.25, 0.19, 0.34, 0.04], "other_optical_frequencies_cm-1": [60, 67, 78, 88, 98, 105, 116, 128, 151, 156, 171, 174, 189, 217, 223, 238, 246, 275], "highest_polar_longitudinal_frequency_cm-1": 305}, "ground_state": {"method": "r²SCAN+rVV10", "program": "dft", "energy_above_hull_meV_per_atom": 8, "magnetic_order": "antiferromagnetic", "kind_of_order_is_decided_in_this_method": false}, "notes_on_the_results": {"notes": ["Of the 4.39 that the ions add to the mean permittivity, 0.84 comes from the vibration at 143 cm⁻¹ (kinetic energy 66% Na and 31% Cl), 0.62 from that at 115 cm⁻¹ (77% Cl and 19% Gd) and 0.58 from that at 149 cm⁻¹ (65% Cl and 31% Na). The lowest vibration that adds 0.1 or more is at 75 cm⁻¹ (90% Cl), and adds 0.24. The polar vibrations' mean frequency, weighted by what each adds and taken over inverse squares, is 131 cm⁻¹.", "The lowest optical vibration's kinetic energy is 92% Cl, and the highest one's 89% Cl and 10% Gd.", "The structure's symmetry forbids piezoelectricity.", "For comparison, the crystal was relaxed again and calculated wholly in PBEsol, without dispersion forces. Its volume there is 1.5% larger. Its gap on the k-mesh is then 2.65 eV. That gives a mean electronic permittivity of 3.26 and a static one of 8.33, with the lowest vibration at 48 cm⁻¹. That relaxation, and any run in PBEsol with phonons or Berry phases, count in this record's times, but not in its values.", "The remaining notes are on the crystal's structure and ground state.", "The magnetic order is undecided, since the lowest states are too close to rank with confidence."]}, "run_times": {"this_property": ["r²SCAN+rVV10 finite-difference Γ-point phonons with their ground state (24 atoms, 16 k-points, spin-polarised): 7.0 min on 16 vCPUs (AMD EPYC).", "r²SCAN+rVV10 single point with Berry-phase polarisation, 37 runs (24 atoms, 36 k-points, spin-polarised): 15 to 46 s each on 16 vCPUs (AMD EPYC), summing to 21 min.", "HSE06 single point (24 atoms, 6 k-points, spin-polarised): 45 s on 16 vCPUs (AMD EPYC).", "HSE06 DFPT permittivity and Born charges with their ground state (24 atoms, 6 k-points, further k-points of its own for the field's response, spin-polarised): 5.0 min on 32 vCPUs (AMD EPYC).", "PBEsol single point (24 atoms, 16 k-points, spin-polarised): 29 s on 4 vCPUs (AMD EPYC).", "PBEsol single point (24 atoms, 72 k-points, spin-polarised): 21 s on 16 vCPUs (AMD EPYC).", "PBEsol relaxation (24 atoms, 16 k-points, spin-polarised, 8 steps): 18 s on 16 vCPUs (AMD EPYC).", "PBEsol single point with band energies, 2 runs (24 atoms, 72 k-points, spin-polarised): 15 s (bands at 7 k-points) and 58 s (bands at 94 k-points) on 16 vCPUs (AMD EPYC).", "PBEsol DFPT Γ-point phonons, permittivity and Born charges with their ground state (24 atoms, 32 k-points, further k-points of its own for the field's response, spin-polarised): 3.3 min on 16 vCPUs (AMD EPYC).", "Together these used 12 vCPU-hours."]}}